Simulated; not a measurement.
{"film": "porous organosilicate glass (SiCOH) with two methyl groups to three Si", "guest": "Ru", "method": "Plane-wave PAW DFT in our DFT code, at Γ, in fixed periodic cells with one added atom of the guest. Many starts were proposed by a learned potential, and r²SCAN found every structure here, with a cutoff of 330 eV, coarse grids and a held total spin. Energies are single points at those structures, with a free spin and the program's search for lower electronic states, in r²SCAN, r²SCAN+rVV10 and PBEsol at 570 eV, and in HSE06 and DD-PBE0 at 510 eV. (The cutoffs are smooth, and the program's warnings quote their upper ends, 10% higher.) Another method may prefer another site, spin or path than r²SCAN's. DD-PBE0 is PBE0 with 1/ε∞ of exact exchange, here 0.54. A full shell with a wide gap was tested for a magnetic state only in r²SCAN. There is no spin–orbit coupling, and no thermal or zero-point term. A cell's highest filled and lowest empty Kohn–Sham levels are given where they lie at the guest, shifted for its images, which can put them outside the gap.", "cells": "The film is modelled by 5 periodic cells, with no surface, which were chosen from 12 for a low energy and a wide gap. Each was built from chosen groups, with no dangling bond, by Wooten, Winer and Weaire's bond switching on our own rough springs, at a chosen 1.12 g/cm³ and around a pore about 1 nm wide, so its chemistry is assumed, and a deposited film has more defects. The learned potential PET-MAD-S 1.6 then relaxed each, with or without a brief anneal, and kept whichever of 50 or more local disturbances lowered it, and r²SCAN+rVV10 relaxed it to zero stress. This record uses 3 of them.", "check_against_measurements": "We found no measured energy of solution or charge level to check these against. Ten ions' bonds in silica, two silicate glasses and As₂Se₃ were a mean of 3.7% from those in X-ray absorption, and mostly too long, which missed our mark of 3%. The measured ions have compensating charges nearby, which these lack, and six are in a glass of another composition.", "known_errors": "Cells scatter by a median 0.14 eV, and in 10 trials another seed's first search moved the stablest energy by a mean of 0.15 eV (each about 6% of a typical one), and at worst by 0.65 eV. In cells four times as large, 9 energies at charge +1 moved by a mean of 0.02 eV (about 1%), 16 at +2 by 0.10 eV (2%), and 10 at higher charges by 0.25 eV (5%), and at worst by 0.53 eV. About a tenth of charged sites have a potential that is centred away from the guest, and can be further off. VASP's r²SCAN, at the same structures, differed from 21 energies of solution by a mean of 0.04 eV (1.5%). A search twice as hard found a site over 0.1 eV lower for 16 of 81 charges, and ended that much higher for 3. Real films have rarer and deeper sites, and other defects, than a few small cells do, and their density may differ.", "film_alone": {"atoms_in_a_cell": {"Si": 27, "C": 18, "O": 45, "H": 54}, "density_g_per_cm3": 1.29, "r²SCAN_permittivity_at_Γ_as_a_median_of_three_cells": {"static": 2.59, "optical": 1.85}, "gap_at_Γ_eV": {"r²SCAN": 6.39, "r²SCAN+rVV10": 6.26, "PBEsol": 5.65, "HSE06": 7.02, "DD-PBE0": 10.24}}, "definitions": "An energy of solution is that of moving one atom from its own crystal (hcp Ru, relaxed in each semilocal method on a dense mesh), or from the vacuum, to the lowest site found in a cell. Any electrons go to or from the middle of that method's gap. A real contact sets another Fermi level, and each eV higher adds the charge × 1 eV, so a negative energy needn't mean that the metal dissolves. A charge is the whole cell's, and needn't be the guest's oxidation state. Its images are corrected by Kumagai and Oba's scheme. Charges from −1 to +2 were tried. A learned potential relaxed over 100 starts in a cell, in its voids and its bonds, and at each charge r²SCAN relaxed the lowest few and some others. The guest replaces no atom, so a slow reaction with the film could end lower. A charge has values only if r²SCAN leaves no loose electron, hole or spin in the film in at least half of the cells, though the film's own bonds may take up or give a pair of electrons. A level under 0 or over the gap lies in a band. Two of the film's atoms count as bonded up to 0.33 Å over their covalent radii's sum, unless both are Si, Ge, B or P and they share two or more N, O or C neighbours. A bond is listed as broken or made only if their distance also changes by over 0.5 Å, and a metal's contacts with metals, Si or Ge aren't listed.", "stablest_charge_at_mid-gap": {"r²SCAN": "0", "r²SCAN+rVV10": "0", "PBEsol": "0", "HSE06": "0", "DD-PBE0": "+1"}, "its_mean_energy_of_solution_eV": {"from_the_free_atom": {"DD-PBE0": -1.82}}, "references'_moments_μB": {"the_free_atom": 4.0}, "mean_charge_levels_over_the_valence_edge_eV": {"r²SCAN": {"+2/+1": 0.9, "+1/0": 2.48, "0/−1": 4.85}, "r²SCAN+rVV10": {"+2/+1": 0.92, "+1/0": 2.52, "0/−1": 4.86}, "PBEsol": {"+2/0": 1.15, "0/−1": 4.65}, "HSE06": {"+2/+1": 1.6, "+1/0": 3.48, "0/−1": 5.49}, "DD-PBE0": {"+2/+1": 3.44, "+1/0": 6.89, "0/−1": 7.48}}, "methods_agree_on": {"the_stablest_charge": false, "the_sign_from_its_crystal": true, "the_sign_from_the_free_atom": true}, "by_charge": {"−1": {"mean_from_its_crystal_eV": {"r²SCAN": 5.94, "r²SCAN+rVV10": 6.15, "PBEsol": 6.22}, "r²SCAN_lowest_sites": {"cell 2": {"charge_correction_in_that_eV": 0.53, "film's_bonds_changed": {"broken": {"Si–C": 1, "C–H": 1}}, "neighbours_Å": "H 1.57, C 2.09, C 2.17, Si 2.24", "guest's_Bader_charge_e": -0.06, "cell's_moment_μB": 1.0, "guest's_Hirshfeld_moment_μB": 0.92, "highest_filled_level": {"over_the_film's_valence_edge_eV": 4.63, "share_on_the_guest": 0.65}, "lowest_empty_level": {"over_the_film's_valence_edge_eV": 6.23, "share_on_the_guest": 0.73}}, "cell 3": {"from_its_crystal_eV": 5.82, "charge_correction_in_that_eV": 0.53, "film's_bonds_changed": {"broken": {"Si–C": 1, "C–H": 1}}, "neighbours_Å": "H 1.59, C 2.05, C 2.16, Si 2.20", "guest's_Bader_charge_e": -0.11, "cell's_moment_μB": 1.0, "guest's_Hirshfeld_moment_μB": 0.79, "highest_filled_level": {"over_the_film's_valence_edge_eV": 4.71, "share_on_the_guest": 0.72}, "lowest_empty_level": {"over_the_film's_valence_edge_eV": 6.26, "share_on_the_guest": 0.59}}}}, "0": {"r²SCAN_lowest_sites": {"cell 3": {"from_its_crystal_eV": 4.27, "film's_bonds_changed": {"broken": {"Si–C": 1, "C–H": 1}}, "guest's_Bader_charge_e": 0.07, "cell's_moment_μB": 0, "highest_filled_level": {"over_the_film's_valence_edge_eV": 2.66, "share_on_the_guest": 0.75}, "lowest_empty_level": {"over_the_film's_valence_edge_eV": 5.25, "share_on_the_guest": 0.47}}}}, "+1": {"mean_from_its_crystal_eV": {"r²SCAN": 5.0, "r²SCAN+rVV10": 5.02, "PBEsol": 6.13}, "r²SCAN_lowest_sites": {"cell 1": {"charge_correction_in_that_eV": 0.49, "film's_bonds_changed": "none", "neighbours_Å": "H 2.03, O 2.37, O 2.44, O 2.62, O 2.70", "guest's_Bader_charge_e": 0.78, "cell's_moment_μB": 3.0, "guest's_Hirshfeld_moment_μB": 2.72, "highest_filled_level": {"over_the_film's_valence_edge_eV": 1.82, "share_on_the_guest": 0.84}, "lowest_empty_level": {"over_the_film's_valence_edge_eV": 3.54, "share_on_the_guest": 0.83}}, "cell 2": {"charge_correction_in_that_eV": 0.5, "film's_bonds_changed": "none", "neighbours_Å": "H 2.13, H 2.16, O 2.38, O 2.52, O 2.56, O 2.56", "guest's_Bader_charge_e": 0.79, "cell's_moment_μB": 3.0, "guest's_Hirshfeld_moment_μB": 2.69, "highest_filled_level": {"over_the_film's_valence_edge_eV": 1.48, "share_on_the_guest": 0.84}, "lowest_empty_level": {"over_the_film's_valence_edge_eV": 3.44, "share_on_the_guest": 0.81}}, "cell 3": {"from_its_crystal_eV": 5.18, "charge_correction_in_that_eV": 0.47, "film's_bonds_changed": "none", "neighbours_Å": "O 2.29, O 2.35, O 2.46, O 2.57", "guest's_Bader_charge_e": 0.77, "cell's_moment_μB": 3.0, "guest's_Hirshfeld_moment_μB": 2.75, "highest_filled_level": {"over_the_film's_valence_edge_eV": 1.76, "share_on_the_guest": 0.88}, "lowest_empty_level": {"over_the_film's_valence_edge_eV": 3.55, "share_on_the_guest": 0.79}, "atoms_within_3.6_Å_of_the_guest_xyz": "O 1.23 -0.78 -1.77; O -0.52 1.10 2.00; O -1.69 -1.10 1.41; O -1.30 -0.79 -2.07; O 1.73 -2.17 0.36; H 2.79 0.86 0.21; Si 2.47 -1.36 -0.84; Si -1.63 0.03 2.58; Si 0.05 -1.38 -2.78; C 3.43 0.08 -0.21; H 1.83 2.93 1.00"}}}, "+2": {"mean_from_its_crystal_eV": {"r²SCAN": 7.3, "r²SCAN+rVV10": 7.23, "PBEsol": 7.75}, "r²SCAN_lowest_sites": {"cell 1": {"charge_correction_in_that_eV": 2.0, "film's_bonds_changed": "none", "neighbours_Å": "H 1.83, O 2.12, O 2.14, O 2.17, O 2.22, O 2.29", "guest's_Bader_charge_e": 1.11, "cell's_moment_μB": 0, "highest_filled_level": {"over_the_film's_valence_edge_eV": -0.93, "share_on_the_guest": 0.73}, "lowest_empty_level": {"over_the_film's_valence_edge_eV": 1.38, "share_on_the_guest": 0.67}}, "cell 3": {"from_its_crystal_eV": 7.65, "charge_correction_in_that_eV": 1.95, "film's_bonds_changed": "none", "neighbours_Å": "O 2.08, O 2.12, O 2.12, O 2.13", "guest's_Bader_charge_e": 1.2, "cell's_moment_μB": 2.0, "guest's_Hirshfeld_moment_μB": 1.79, "highest_filled_level": {"over_the_film's_valence_edge_eV": -1.2, "share_on_the_guest": 0.79}, "lowest_empty_level": {"over_the_film's_valence_edge_eV": 0.28, "share_on_the_guest": 0.84}}}}}, "doubts": ["Some of these results are doubtful; see the notes after them."], "notes_on_the_results": {"doubts": ["At charge +2, the cells' sites rank quite differently in PBEsol than in r²SCAN, so the mean there is probably too high, and its levels unsure."]}, "run_times": ["the guest's starting places, by geometry alone, 3 runs: 21 to 24 s each on 4 vCPUs (AMD EPYC).", "relaxations with a learned potential, and not DFT, 24 runs (145 atoms): 9 to 37 s each on one shared H100.", "relaxations at each charge, in r²SCAN at the searches' cutoff, in our DFT code, 3 runs (145 atoms): 388 to 441 s each on one H200.", "single points in r²SCAN, then r²SCAN+rVV10, then PBEsol, with the search for lower states, in our DFT code, 15 runs (144 to 145 atoms): 53 to 582 s each on 8 vCPUs (AMD EPYC, Intel Xeon).", "single points in HSE06, then DD-PBE0, with the search for lower states, in our DFT code, 15 runs (144 to 145 atoms): 16 to 93 s each on one H200.", "relaxations of the film with the guest taken out, in r²SCAN at the searches' cutoff, in our DFT code, 3 runs (144 atoms): 431 to 595 s each on 4 vCPUs (AMD EPYC).", "single points in r²SCAN, with the search for lower states, in our DFT code, 3 runs (144 atoms): 111 to 237 s each on 8 vCPUs (AMD EPYC, Intel Xeon).", "relaxations at each charge, in r²SCAN at the searches' cutoff, in our DFT code, 2 runs (145 atoms): 422 to 1,099 s each on 4 vCPUs (AMD EPYC).", "the free atom in r²SCAN, in our DFT code (1 atoms): 29 s on 8 vCPUs (AMD EPYC).", "the free atom in r²SCAN+rVV10, in our DFT code (1 atoms): 34 s on 8 vCPUs (AMD EPYC).", "the free atom in PBEsol, in our DFT code (1 atoms): 9 s on 8 vCPUs (AMD EPYC).", "the free atom in HSE06, in our DFT code (1 atoms): 70 s on 8 vCPUs (AMD EPYC).", "the free atom in DD-PBE0, in our DFT code (1 atoms): 191 s on 8 vCPUs (AMD EPYC).", "the guest's own crystal, relaxed in r²SCAN, in our DFT code (2 atoms): 16 s on 8 vCPUs (AMD EPYC).", "the guest's own crystal, relaxed in r²SCAN+rVV10, in our DFT code (2 atoms): 17 s on 8 vCPUs (AMD EPYC).", "the guest's own crystal, relaxed in PBEsol, in our DFT code (2 atoms): 9 s on 8 vCPUs (AMD EPYC)."]}